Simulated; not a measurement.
{"formula": "In4AsP3", "space_group": "Amm2", "property": "self-trapping of a carrier as a small polaron", "of": {"carrier": "electron"}, "method": {"name": "r²SCAN+rVV10 supercell at one k-point, searched from several distortions in PBEsol, with the carrier's self-interaction avoided by taking its energy from an orbital of the distorted, neutral cell and its forces from a run with a twentieth of it", "program": "VASP 6.6.1, with our DFT code for the permittivities", "known_error": "In 34 cases in oxides and halides, of which only three were free holes, it agreed with measurement on whether a carrier traps itself."}, "notes": ["A starting distortion around a single atom was calculated for In, and for no other element.", "Only a few of the crystal's bonds and sites were distorted, so a trap elsewhere isn't ruled out."], "caution": "The crystal's structure or ground state is in some doubt; see the notes after the results.", "values": {"trapping_energy_eV": 0.0}, "structure": {"cell": {"a": 4.195, "b": 8.392, "c": 11.87}, "sites": [["In", "2a", 0, 0, 0], ["In", "2a", 0, 0, 0.4955], ["In", "4e", 0.5, 0.2456, 0.2438], ["As", "2b", 0.5, 0, 0.8704], ["P", "2b", 0.5, 0, 0.371], ["P", "4d", 0, 0.2493, 0.6208]], "relaxed_in": "r²SCAN+rVV10", "starting_structure": "a calculated one from the Materials Project"}, "ground_state": {"method": "r²SCAN+rVV10", "program": "our DFT code", "energy_above_hull_meV_per_atom": 4, "magnetic_order": "none"}, "notes_on_the_results": {"notes": ["The supercell has 48 atoms, and its images lie 11.1 Å apart. In that cell, at one mean-value k-point, away from Γ, VASP relaxed five starting distortions with PBEsol, in which none bound the electron, and then the likeliest of them with r²SCAN+rVV10. In r²SCAN+rVV10, at that k-point, the undistorted cell's lowest empty orbital is 51% on In and 46% on P, counting only what lies within spheres about the atoms, which would miss much of it if it is s-like.", "No self-trapped electron was found. From the likeliest starting structure it spread too far to count as localised in both functionals, even when the forces that it exerts on the atoms were artificially increased. So the trapping energy is given as 0. A large polaron, wider than the cell, isn't ruled out.", "The remaining notes are on the crystal's structure and ground state.", "At its size, the gap in r²SCAN+rVV10 is typically 20 to 40% too narrow, by our tests, and can be under half the real one."]}, "run_times": {"this_property": ["Our DFT code, r²SCAN single point, 2 runs (8 atoms): 9 s (54 k-points) and 14 s (225 k-points) on 4 vCPUs (AMD EPYC).", "Our DFT code, r²SCAN single point with band energies (8 atoms, 120 k-points, bands at 124 k-points): 11 s on 16 vCPUs (AMD EPYC).", "Our DFT code, r²SCAN single point with band energies (8 atoms, 120 k-points, bands at 4 k-points): 10 s on 4 vCPUs (AMD EPYC).", "Our DFT code, r²SCAN DFPT Γ-point phonons, permittivity and Born charges with their ground state (8 atoms, 225 k-points, further k-points of its own for the field's response): 78 s on 16 vCPUs (AMD EPYC).", "pydefect, finite-size charge corrections: 3 s on 4 vCPUs (AMD EPYC)."]}}